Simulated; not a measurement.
{"formula": "ScTiGa2", "space_group": "P4/mmm", "property": "magnetic ground state among collinear orders", "method": {"name": "r²SCAN", "program": "dft", "known_error": "On metals with no moment on V to Ni or in an f shell in our tests, it told rightly whether a magnet has a net moment or is an antiferromagnet in 4 of 7, gave moments to 7 of 18 that have no magnetic order, and made weak magnets' moments several times too large. Its competing phases and elements may have used any of our builds. Put on one zero, their energies agreed within 0.13 meV per atom in nine of ten, but about one magnetic run in fifty ended in another state."}, "notes": ["The moments are spins alone, and a site's is that within a sphere whose radius is about 0.4 of its atom's shortest bond.", "r²SCAN can give a metal moments that are too large, or that the real one lacks, and can choose the wrong order."], "caution": "Some of these results are doubtful; see the notes after them.", "values": {"magnetic_order": "antiferromagnetic", "kind_of_order_is_decided_in_this_method": true, "net_moment_μB_per_formula_unit": 0.0, "site_moments_μB": {"Sc": [0.3, -0.3], "Ti": [1.23, -1.23]}, "list_of_orders": [{"order": "the ground state's order (spins opposed in all of the Ti–Ti pairs at 4.03 Å and none at 4.12 Å)", "energy_meV_per_magnetic_atom": -27}, {"order": "spins opposed in none of the Ti–Ti pairs at 4.03 Å and all at 4.12 Å", "energy_meV_per_magnetic_atom": -9.1}, {"order": "spins opposed in all of the Ti–Ti pairs at 4.03 Å and all at 4.12 Å", "energy_meV_per_magnetic_atom": -0.2}, {"order": "parallel spins", "energy_meV_per_magnetic_atom": 0}]}, "structure": {"cell": {"a": 4.094, "c": 4.1}, "sites": [["Sc", "1a", 0, 0, 0], ["Ti", "1c", 0.5, 0.5, 0], ["Ga", "2e", 0, 0.5, 0.5]], "relaxed_in": "r²SCAN", "starting_structure": "a calculated one from the Alexandria database"}, "ground_state": {"method": "r²SCAN", "program": "dft", "energy_above_hull_meV_per_atom": 48}, "notes_on_the_results": {"notes": ["By their coarse meshes of k-points, the list's energies can be several meV off.", "Spins are opposed in 1/3 of the Ti–Ti pairs at 4.10 Å and in 2/3 at 5.79 Å. The spins form alternating (001) layers, 4.1 Å apart.", "This is the lowest state found from eight collinear starts. The list's distances and energies, per Ti, are from rougher runs with fewer k-points, on the structure relaxed from parallel spins. With the two compared states relaxed and with the full k-points, this state lies 41 meV per Ti below parallel spins. The list leaves out further states, from +39 up."]}}